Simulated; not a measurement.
{"formula": "La4Mg3Co", "space_group": "P4/mmm", "property": "magnetic ground state among collinear orders", "method": {"name": "r²SCAN", "program": "dft", "known_error": "On metals of V to Ni other than oxides and halides in our tests, it told rightly whether a magnet has a net moment or is an antiferromagnet in 82 of 96, made strong magnets' net moments 14% too large on average, and gave moments to 13 of 22 that have no magnetic order. Its competing phases and elements may have used any of our builds. Put on one zero, their energies agreed within 0.13 meV per atom in nine of ten, but about one magnetic run in fifty ended in another state."}, "notes": ["The moments are spins alone, and a site's is that within a sphere whose radius is about 0.4 of its atom's shortest bond.", "A label such as La1 counts that element's sites, in the structure's order.", "The polarisation is averaged over about 0.1 eV.", "Moments that are too large can reverse the polarisation's sign, as they do in iron.", "r²SCAN puts the magnetic metals Cr, Fe and Co too low in energy beside many of their compounds, so one that has been made can seem unstable, most of all where that element is among its competing phases.", "In our tests r²SCAN made most magnetic metals' net moments too large, a few by over half. A weak moment can be several times too large, and even a large one may not be real."], "caution": "Some of these results are doubtful; see the notes after them.", "structure": {"cell": {"a": 3.754, "c": 16.697}, "sites": [["La", "2g", 0, 0, 0.1314], ["La", "2g", 0, 0, 0.4001], ["Mg", "1c", 0.5, 0.5, 0], ["Mg", "2h", 0.5, 0.5, 0.2621], ["Co", "1d", 0.5, 0.5, 0.5]], "relaxed_in": "r²SCAN", "starting_structure": "a guess, made by putting other elements into a known structure and scaling its cell"}, "values": {"magnetic_order": "ferromagnetic", "kind_of_order_is_decided_in_this_method": false, "net_moment_μB_per_formula_unit": 1.26, "magnetisation_T": 0.062, "site_moments_μB": {"La1": 0.09, "La2": -0.15, "Co": 1.66}, "spin_polarisation_at_fermi_level_percent": 16, "list_of_orders": [{"order": "parallel spins", "energy_meV_per_magnetic_atom": 0}, {"order": "spins opposed in none of the Co–Co pairs at 3.75 Å and all at 16.70 Å", "energy_meV_per_magnetic_atom": 5.8}, {"order": "spins opposed in 1/4 of the Co–Co pairs at 3.75 Å and none at 16.70 Å", "energy_meV_per_magnetic_atom": 50}, {"order": "spins opposed in half of the Co–Co pairs at 3.75 Å and none at 16.70 Å", "energy_meV_per_magnetic_atom": 88}, {"order": "spins opposed in all of the Co–Co pairs at 3.75 Å and none at 16.70 Å", "energy_meV_per_magnetic_atom": 198}]}, "ground_state": {"method": "r²SCAN", "program": "dft", "energy_above_hull_meV_per_atom": 41}, "notes_on_the_results": {"notes": ["By their coarse meshes of k-points, the list's energies can be several meV off.", "The magnetic order is undecided, since the lowest states are too close to rank with confidence. One of them has opposed spins and no net moment, and the values are for another.", "This is the lowest state found from 12 collinear starts. The list's distances and energies, per Co, are from rougher runs with fewer k-points, on the structure relaxed from parallel spins. With the full k-points, and relaxed only where that promised a gain, the best other state lies 1.9 meV per Co higher. The list leaves out further states, from +93 up."]}}